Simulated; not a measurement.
{"formula": "Ti4Ni2In5", "space_group": "P2/m", "property": "a calculation that gave no result", "of": {"calculation": "magnetocrystalline anisotropy", "settings": {"functional": "r2SCAN", "self-consistent": false}}, "method": {"name": "magnetocrystalline anisotropy, for the crystal as relaxed in r²SCAN", "program": "dft"}, "notes": ["The remaining notes are on the crystal's structure and ground state.", "r²SCAN can give a metal moments that are too large, or that the real one lacks, and can choose the wrong order."], "caution": "The crystal's structure or ground state is in some doubt; see the notes after the results.", "structure": {"cell": {"a": 7.276, "b": 3.08, "c": 8.872, "beta": 94.72}, "sites": [["Ti", "2m", 0.302, 0, 0.562], ["Ti", "2m", 0.307, 0, 0.1557], ["Ni", "2n", 0.4251, 0.5, 0.372], ["In", "1b", 0, 0.5, 0], ["In", "2n", 0.0397, 0.5, 0.3361], ["In", "2n", 0.3504, 0.5, 0.8583]], "relaxed_in": "r²SCAN", "starting_structure": "a calculated one, made by putting other elements into a structure from the Materials Project or the Crystallography Open Database and relaxing it with the learned potential PET-OMat"}, "ground_state": {"method": "r²SCAN", "program": "dft", "energy_above_hull_meV_per_atom": 19, "magnetic_order": "ferrimagnetic"}, "notes_on_the_results": {"notes": ["The anisotropy is not settled, since the spins' response to spin–orbit coupling could not be solved.", "The remaining notes are on the crystal's structure and ground state.", "In its magnetic order, a distortion shifts atoms by up to 0.02 Å, which is averaged out in the structure that is given."]}, "run_times": {"this_calculation": ["r²SCAN single point with force-theorem magnetic anisotropy, stopped by an error (11 atoms, 180 k-points, spin-polarised): 91 s on 16 vCPUs (AMD EPYC)."]}}